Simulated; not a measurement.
{"formula": "Na4OsH6", "space_group": "R-3c", "property": "refractive index and optical absorption", "method": {"name": "r²SCAN with spin–orbit coupling, by independent particles, with the shift that would give HSE06's gap without the coupling, and without excitons, local fields or phonons", "program": "dft", "known_error": "In our tests it missed 15 measured gaps of compounds of Tl, Pb or Bi by 0.4 eV on average, mostly too low, and eight refractive indices were 4% too high."}, "notes": ["Each transition is smeared by 0.1 eV, which limits how well an onset is placed.", "If this gap lies between the filled and the empty d levels of Os, excitations within that shell can absorb light far below it.", "The onsets share the error of HSE06's gap. In our tests on 13 compounds of Ru, Rh or Os without moments, to which it gave under 2.3 eV, HSE06's gap was always wider than the measured one, by 0.35 eV on average.", "The remaining notes are on the crystal's structure and ground state.", "The gap in r²SCAN is typically 20 to 30% too narrow, by our tests.", "With spin–orbit coupling a gap in r²SCAN is usually too narrow, so it needn't be nearer the real one than the gap without."], "values": {"refractive_index_at_long_wavelengths": 1.88, "electronic_permittivity": 3.53, "refractive_index_at_589_nm": 1.95, "refractive_index_at_589_nm_by_polarisation": {"across c": 1.94, "along c": 1.96}, "birefringence_at_long_wavelengths": 0.018, "birefringence_at_589_nm": 0.022, "abbe_number": 17, "onset_of_direct_absorption_at_1_per_μm_eV": 3.46, "onset_above_band_gap_eV": 0.41, "onset_of_direct_absorption_at_10_per_μm_eV": 4.13, "direct_absorption_at_589_nm_per_μm": 0, "efficiency_of_an_ideal_solar_cell_0.5_μm_thick_by_direct_absorption_percent": 1.6}, "structure": {"cell": {"a": 9.082, "c": 11.374}, "sites": [["Na", "6a", 0, 0, 0.25], ["Na", "18e", 0.3815, 0, 0.25], ["Os", "6b", 0, 0, 0], ["H", "36f", 0.0306, 0.1702, 0.4124]], "relaxed_in": "r²SCAN", "starting_structure": "a guess, made by putting other elements into another crystal's structure, and relaxing or resizing it with learned potentials"}, "ground_state": {"method": "r²SCAN", "program": "dft", "energy_above_hull_meV_per_atom": 0, "magnetic_order": "none"}, "notes_on_the_results": {"notes": ["Every transition is moved up by 0.80 eV, which without the coupling would make the least direct gap 3.36 eV, as in HSE06. The coupling narrows r²SCAN's least direct gap by 0.31 eV, to 2.25 eV, which the shift makes 3.05 eV. It narrows r²SCAN's band gap by 0.28 eV, and the same change turns the 3.32 eV in HSE06 into 3.05 eV.", "Direct absorption that is under 1 per μm, but can still matter in a thick piece, begins at the least direct gap of 3.05 eV.", "Up to 10 eV, the mean ε₂, smoothed by 0.1 eV, has a peak of 7.1 at 6.3 eV.", "Sunlight (AM1.5G) offers 1.6 mA/cm² above the band gap of 3.05 eV, of which a film 500 nm thick on a mirror, with no reflection at its front, absorbs 0.6. With only the radiative loss of a perfect absorber with that gap, a film's efficiency would be 1.6%.", "Without the coupling, by the same functional and shift, absorption would reach 1 per μm at 3.70 eV, which is 0.38 eV above its band gap of 3.32 eV; the index at 589 nm would be 1.94; the Abbe number would be 18.0; a film's efficiency would be 0.7%."]}, "run_times": {"this_property": ["r²SCAN single point (22 atoms, 32 k-points): 13 s on 4 vCPUs (Intel Xeon).", "HSE06 single point with band energies (22 atoms, 32 k-points, bands at 2 k-points): 28 s on 16 vCPUs (Intel Xeon).", "r²SCAN+SOC single point with band energies (22 atoms, 32 k-points, with a search for the band edges over many further k-points): 9 s on 16 vCPUs (Intel Xeon).", "r²SCAN+SOC single point with independent-particle optics (22 atoms, 54 k-points, 3,456-point k-mesh for the optics, 258 bands): 6.4 min on 16 vCPUs (Intel Xeon).", "r²SCAN single point with independent-particle optics (22 atoms, 54 k-points, 3,456-point k-mesh for the optics, 129 bands): 63 s on 16 vCPUs (Intel Xeon).", "r²SCAN single point with independent-particle optics (22 atoms, 54 k-points, 129 bands, k·p interpolation between the k-points): 66 s on 4 vCPUs (Intel Xeon).", "Together these used 2.2 vCPU-hours."]}}